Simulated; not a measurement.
{"material": "amorphous Zr₅₀La₃₄Ge₁₆ oxide", "family": "optical oxide films and glasses", "design": {"base": "Zr", "second": "La", "second_percent": 34, "third": "Ge", "third_percent": 16, "fourth": null, "fourth_percent": 0}, "nominal_atomic_percent": {"Ge": 5.65, "La": 12.01, "O": 64.66, "Zr": 17.67}, "method": "One cell of this glass, which learned potentials quenched from the melt and DFT then relaxed. One cell's values scatter about the glass's. Springs kept the hot anions from pairing. So fast a quench leaves more disorder than a real glass has, and the composition may really crystallise or unmix. VASP then calculated the cells in r²SCAN+rVV10 at one k-point, without spin. A cell counts as relaxed if no force is over 0.15 eV/Å. A learned potential proposes how the ions follow a strain or a field, and directions in which it slides are pinned. That can leave one cell's modulus a fifth too high. The moduli are Voigt's averages, an upper bound. Neighbours are counted within 1.32 times the cation's usual distance to its three nearest anions, and their means are over the cations. The mean bond length averages each kind of bond's median. The formation energy is from the elements' crystals and molecules, whose runs had their own cutoff and k-meshes, with no correction. The electrons' responses are plain r²SCAN's. The spectrum is of independent electrons on a finer mesh, with the empty bands raised by HSE06's shift. Tauc's line is fitted where α is 30,000 to 200,000 per cm, and no gap is given where it ends well below the cells' lowest transitions. The index is at 633 nm, from ε∞ in a finite field, with that spectrum's dispersion.", "check_against_measurements": {"summary": "Against measurements on dense films and bulk glasses of oxides and oxynitrides, this method's mean error, and its root-mean-square error in a change, were: density 1% low and 5% (45 cases); Young's modulus 18% low and 21% (29 cases); index 1% high and 3% (34 cases); dielectric constant κ 3% low and 37% (76 cases); Tauc gap 13% low and 23% (31 cases, and 1 with no value). Over amorphous materials of all sorts, they were 1% high and 2% for 50 bond lengths, and 1% high and 13% for 53 coordination numbers. No formation energy or thermal conductivity was compared.", "properties": {"density": {"bar": "met", "least_change_taken_as_resolved": "12%"}, "Young's modulus": {"bar": "missed, with an error in a change of 21% (23% among films), against a bar of 11% and 64% for predicting no change", "least_change_taken_as_resolved": "26%"}, "refractive index": {"bar": "missed, with an error in a change of 4.1% among films, against a bar of 3.5% and 19% for predicting no change", "least_change_taken_as_resolved": "7%"}, "dielectric constant κ": {"bar": "missed, with an error in a change of 37% (45% among films), against a bar of 15% and 90% for predicting no change", "least_change_taken_as_resolved": "57%"}, "Tauc gap": {"bar": "missed, with an error in a change of 23%, against a bar of 9% and 39% for predicting no change", "least_change_taken_as_resolved": "26%"}, "mean bond length": {"bar": "missed, with an error in a change of 2.7% among films, against a bar of 2% and 22% for predicting no change", "least_change_taken_as_resolved": "4%"}, "mean coordination number": {"bar": "missed, with an error in a change of 13% (15% among films), against a bar of 10% and 69% for predicting no change", "least_change_taken_as_resolved": "17%"}}}, "known_limit": "In the comparison with measurements, five of nine films with much La or Zr had a calculated κ of 1.6 to 1.8 times the measured one, though two of LaLuO₃ had a third too little. So a rise in κ that comes from adding either may not be real.", "atoms_in_the_cell": {"Ge": 5, "La": 12, "O": 64, "Zr": 18}, "density_g_per_cm3": 5.592, "youngs_modulus_gpa": 117.064, "mean_coordination": 6.371, "mean_bond_length_angstrom": 2.255, "formation_energy_ev_per_atom": -3.441, "bulk_modulus_gpa": 109.639, "shear_modulus_gpa": 44.274, "failures": [], "structure_from_the_learned_potential": {"cubic_cell_side_angstrom": 11.174, "positions_angstrom": {"Ge": [[5.395, 0.228, 5.142], [7.63, 6.617, 7.667], [10.652, 5.757, 8.291], [2.279, 5.501, 0.376], [6.32, 1.434, 8.538]], "La": [[1.087, 7.943, 2.443], [2.705, 7.706, 9.211], [0.612, 2.595, 5.74], [6.558, 3.285, 2.037], [8.036, 8.76, 5.076], [5.6, 6.847, 1.184], [10.841, 3.163, 1.62], [2.084, 0.398, 3.334], [2.438, 6.258, 6.2], [2.789, 11.042, 8.002], [9.5, 8.411, 10.349], [9.536, 0.114, 7.611]], "O": [[10.679, 2.048, 10.557], [10.851, 1.994, 7.779], [7.361, 5.468, 2.074], [7.092, 0.042, 7.7], [1.186, 0.078, 6.174], [3.872, 0.422, 0.803], [4.097, 7.222, 4.999], [1.587, 4.026, 10.852], [10.29, 8.122, 1.289], [7.721, 10.347, 10.579], [10.091, 4.374, 9.257], [4.42, 9.234, 8.024], [1.606, 7.073, 0.116], [0.788, 4.824, 7.574], [4.911, 8.675, 10.563], [1.324, 4.712, 4.606], [8.133, 10.274, 3.232], [7.033, 5.27, 8.601], [7.745, 2.114, 9.384], [2.365, 9.264, 4.233], [1.859, 8.6, 7.181], [4.309, 11.073, 3.815], [8.939, 6.089, 11.007], [9.951, 9.403, 6.418], [11.053, 10.144, 3.825], [4.139, 4.6, 5.355], [9.244, 1.035, 5.429], [6.289, 1.701, 4.944], [0.51, 7.269, 4.988], [0.128, 1.82, 3.564], [4.16, 3.034, 9.951], [10.326, 10.689, 9.918], [7.509, 8.141, 8.567], [5.91, 9.748, 5.279], [3.908, 2.97, 1.973], [3.481, 8.083, 2.047], [1.598, 10.08, 1.422], [6.892, 4.262, 4.53], [2.037, 5.208, 2.082], [3.874, 5.789, 8.131], [8.634, 3.148, 0.564], [6.153, 7.622, 3.523], [4.795, 5.244, 2.879], [4.369, 0.738, 6.487], [3.891, 5.754, 10.847], [6.853, 6.843, 6.149], [9.77, 3.988, 5.424], [9.32, 6.263, 7.191], [5.158, 0.403, 9.361], [8.631, 2.409, 3.176], [2.244, 9.885, 10.123], [10.462, 5.374, 2.582], [5.657, 2.903, 7.761], [6.294, 4.569, 10.98], [7.634, 8.151, 1.053], [1.867, 1.341, 9.817], [9.062, 7.013, 3.988], [2.922, 2.411, 4.616], [7.208, 1.0, 1.168], [0.021, 7.2, 9.043], [1.441, 1.633, 1.254], [5.338, 9.629, 1.918], [10.044, 0.479, 1.341], [2.474, 2.684, 7.449]], "Zr": [[8.726, 1.073, 10.99], [4.057, 2.78, 6.34], [8.905, 6.688, 1.935], [8.22, 4.433, 10.274], [4.997, 4.643, 9.334], [5.737, 5.949, 4.584], [7.141, 10.124, 1.476], [4.401, 8.877, 3.826], [3.16, 4.163, 3.454], [10.51, 5.669, 4.561], [9.749, 0.411, 3.438], [3.56, 9.683, 0.643], [0.68, 2.981, 9.124], [8.151, 2.788, 4.999], [0.706, 0.141, 11.105], [0.708, 9.336, 5.668], [5.976, 9.635, 9.034], [3.188, 2.17, 0.26]]}}, "structure_relaxed_by_dft": {"cubic_cell_side_angstrom": 11.172, "positions_angstrom": {"Ge": [[5.436, 0.214, 5.185], [7.615, 6.631, 7.679], [10.64, 5.755, 8.33], [2.269, 5.506, 0.383], [6.328, 1.463, 8.53]], "La": [[1.072, 7.972, 2.45], [2.704, 7.72, 9.225], [0.59, 2.574, 5.735], [6.559, 3.282, 2.031], [8.064, 8.745, 5.054], [5.585, 6.857, 1.192], [10.871, 3.171, 1.604], [2.102, 0.397, 3.331], [2.437, 6.239, 6.204], [2.773, 11.049, 8.004], [9.472, 8.434, 10.335], [9.538, 0.121, 7.596]], "O": [[10.7, 2.038, 10.568], [10.834, 1.997, 7.795], [7.363, 5.469, 2.025], [7.093, 0.071, 7.679], [1.155, 0.065, 6.205], [3.898, 0.401, 0.79], [4.091, 7.215, 5.004], [1.553, 4.035, 10.866], [10.287, 8.136, 1.265], [7.71, 10.361, 10.564], [10.078, 4.353, 9.277], [4.402, 9.274, 8.048], [1.639, 7.109, 0.146], [0.784, 4.828, 7.6], [4.893, 8.671, 10.562], [1.321, 4.692, 4.597], [8.118, 10.293, 3.233], [7.004, 5.302, 8.636], [7.769, 2.124, 9.374], [2.361, 9.271, 4.241], [1.85, 8.571, 7.177], [4.32, 11.055, 3.871], [8.917, 6.111, 10.965], [9.936, 9.382, 6.426], [11.038, 10.112, 3.821], [4.149, 4.587, 5.354], [9.281, 1.051, 5.413], [6.322, 1.69, 4.955], [0.523, 7.263, 4.967], [0.153, 1.803, 3.544], [4.06, 3.045, 9.882], [10.326, 10.696, 9.893], [7.497, 8.17, 8.566], [5.936, 9.719, 5.313], [3.916, 2.947, 1.966], [3.489, 8.075, 2.068], [1.603, 10.077, 1.424], [6.891, 4.254, 4.505], [2.031, 5.179, 2.087], [3.85, 5.808, 8.136], [8.664, 3.142, 0.556], [6.153, 7.611, 3.523], [4.794, 5.239, 2.873], [4.399, 0.746, 6.523], [3.886, 5.747, 10.853], [6.857, 6.838, 6.143], [9.776, 4.002, 5.409], [9.307, 6.259, 7.228], [5.17, 0.434, 9.378], [8.646, 2.396, 3.161], [2.225, 9.894, 10.123], [10.48, 5.388, 2.529], [5.659, 2.934, 7.762], [6.262, 4.475, 10.975], [7.631, 8.171, 1.046], [1.875, 1.338, 9.812], [9.077, 7.005, 3.955], [2.924, 2.394, 4.622], [7.203, 1.012, 1.158], [0.015, 7.201, 9.083], [1.469, 1.617, 1.243], [5.327, 9.628, 1.93], [10.047, 0.458, 1.335], [2.443, 2.684, 7.441]], "Zr": [[8.738, 1.084, 10.987], [4.045, 2.774, 6.348], [8.909, 6.69, 1.899], [8.202, 4.426, 10.277], [4.966, 4.641, 9.335], [5.732, 5.936, 4.589], [7.125, 10.142, 1.476], [4.401, 8.873, 3.847], [3.167, 4.144, 3.444], [10.534, 5.65, 4.519], [9.753, 0.406, 3.424], [3.554, 9.663, 0.65], [0.691, 2.99, 9.117], [8.16, 2.795, 4.984], [0.708, 0.135, 11.093], [0.7, 9.317, 5.682], [5.978, 9.664, 9.044], [3.206, 2.147, 0.246]]}}, "run_times": ["melt and quench on the learned potential PET-MAD-S 1.6 (with VASP's single points, to correct its pressure), 6 runs (99 to 102 atoms): 5,874 to 9,564 s each on 4 vCPUs (AMD EPYC, Intel Xeon).", "r²SCAN+rVV10 relaxation in VASP, 6 runs (99 to 102 atoms): 612 to 2,070 s each on 16 vCPUs (AMD EPYC, Intel Xeon).", "r²SCAN response to a field in VASP, 4 runs (99 to 102 atoms): 3,544 to 5,866 s each on 16 vCPUs (AMD EPYC).", "r²SCAN+rVV10 force constants in VASP, 4 runs (99 to 102 atoms): 1,568 to 2,455 s each on 16 vCPUs (AMD EPYC, Intel Xeon).", "r²SCAN+rVV10 elastic constants in VASP, 6 runs (99 to 102 atoms): 2,289 to 7,631 s each on 16 vCPUs (AMD EPYC).", "HSE06 levels in VASP, 4 runs (99 to 102 atoms): 331 to 592 s each on 16 vCPUs (AMD EPYC, Intel Xeon).", "r²SCAN optical spectrum in VASP, 4 runs (99 to 102 atoms): 882 to 1,525 s each on 16 vCPUs (AMD EPYC, Intel Xeon)."]}